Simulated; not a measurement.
{"formula": "MoO(P2O7)", "space_group": "C2/m", "property": "refractive index and optical absorption", "method": {"name": "r²SCAN+rVV10 by independent particles, moved to HSE06's gap, without excitons, local fields, phonons or spin–orbit coupling", "program": "dft", "known_error": "In our tests on 54 crystals with direct gaps over 1.2 eV, it missed the refractive index measured below the gap by 3% on average, while Abbe numbers were about a quarter too high, and absorption near the edge was often only half the measured."}, "notes": ["Local fields would lower the index and the absorption most for light polarised perpendicular to its layers. In our tests on four layered semiconductors, that index less the one within the layers was 0.2 to 0.6 too high, so a large birefringence may be half the real one, and a small one many times too small or of the wrong sign.", "The onsets share the error of HSE06's gap. In our tests on 25 oxides of early transition metals to which it gave 2 to 4 eV, HSE06 missed the measured gap, mostly an edge of absorption, by 0.4 eV on average, and was usually too wide.", "Coordinates of k are in the reciprocal axes of the conventional cell.", "The remaining notes are on the crystal's structure and ground state.", "The gap in r²SCAN+rVV10 is typically 20 to 30% too narrow, by our tests."], "caution": "Some of these results are doubtful; see the notes after them.", "structure": {"cell": {"a": 15.203, "b": 5.151, "c": 6.902, "beta": 102.74}, "sites": [["Mo", "4i", 0.0976, 0, 0.2933], ["P", "4i", 0.3371, 0, 0.9534], ["P", "4i", 0.3421, 0, 0.3881], ["O", "4i", 0.0144, 0, 0.7583], ["O", "4i", 0.2392, 0, 0.8815], ["O", "4i", 0.2428, 0, 0.3633], ["O", "4i", 0.3747, 0, 0.1876], ["O", "8j", 0.1106, 0.2649, 0.1085], ["O", "8j", 0.1111, 0.2623, 0.5003]], "relaxed_in": "r²SCAN+rVV10", "starting_structure": "a guess, made by putting other elements into another crystal's structure, and relaxing or resizing it with learned potentials"}, "values": {"refractive_index_at_long_wavelengths": 1.98, "electronic_permittivity": 3.93, "refractive_index_at_589_nm": 2.07, "refractive_index_at_589_nm_by_polarisation": {"nearly perpendicular to the ab plane": 1.99, "at 7° from a": 2.06, "along b": 2.16}, "birefringence_at_long_wavelengths": 0.123, "birefringence_at_589_nm": 0.169, "abbe_number": null, "onset_of_direct_absorption_at_1_per_μm_eV": 3.19, "onset_above_band_gap_eV": 0.47, "onset_of_direct_absorption_at_10_per_μm_eV": 3.56, "direct_absorption_at_589_nm_per_μm": 0, "efficiency_of_an_ideal_solar_cell_0.5_μm_thick_by_direct_absorption_percent": 3.7}, "ground_state": {"method": "r²SCAN+rVV10", "program": "dft", "energy_above_hull_meV_per_atom": 0, "magnetic_order": "none"}, "notes_on_the_results": {"notes": ["Every transition is moved up by 1.01 eV, which makes the least direct gap 2.72 eV, as in HSE06. That is also its band gap.", "The transition across r²SCAN+rVV10's least direct gap, at the zone-boundary point k = (1, 0, 0), is forbidden or nearly so: its Kane energy 2|p|²/m is under 0.01 eV. The first transition at that point whose mean Kane energy is 1 eV or more lies 1.24 eV higher.", "Direct absorption that is under 1 per μm, but can still matter in a thick piece, begins at the least direct gap of 2.72 eV.", "Some polarisation reaches 1 per μm at 2.82 eV, but from 2.94 to 3.16 eV none does, and only at 3.54 eV do they all. The first polarisation lies along b and the last at 38° from a, 90° apart. In between, the strongest absorption falls back to 0.49 per μm, at 3.12 eV.", "Up to 10 eV, the mean ε₂, smoothed, has peaks of 4.1 at 4.8 eV and 1.7 at 9.5 eV.", "The mean index rises by 0.0795 from 656 to 486 nm, for an Abbe number of 13.5, which doesn't count, since the crystal absorbs at or near those wavelengths.", "Sunlight (AM1.5G) offers 3.8 mA/cm² above the band gap of 2.72 eV, of which a film 500 nm thick on a mirror, with no reflection at its front, absorbs 1.7. With only the radiative loss of a perfect absorber with that gap, a film's efficiency would be 3.7%.", "A weaker band lies below the main absorption, and the onset at 1 per μm may be either's."]}, "run_times": {"this_property": ["HSE06 single point with band energies (22 atoms, 48 k-points, bands at 3 k-points): 36 s on 16 vCPUs (AMD EPYC).", "r²SCAN+rVV10 single point with independent-particle optics, 2 runs (22 atoms, 72 k-points): 16 s (1 k-point for the optics, 41 empty bands) and 3.2 min (70 empty bands) on 16 vCPUs (AMD EPYC).", "Together these used 66 vCPU-minutes."]}}